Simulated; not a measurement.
{"fragment": "C2", "formula": "C2", "covered_by": "Si*, 20 in the cell, or 19.1 a nm²", "face": "δ-Ni₂Si(100)", "about": "Part of a network of reactions for the thermal atomic layer deposition of Ni2Si on itself. The slab was cut from the crystal at rev-vdW-DF2's lattice (a = 5.016, b = 3.715, c = 7.040 Å), and is 6.9 Å thick, with its lowest 44% of atoms held and Ni outermost. In rev-vdW-DF2 it had the lowest surface energy, by only 1 to 3%, of 57 endings of 9 low-index faces that aren't polar, each in its smallest cell, at chemical potentials midway between those of the film's equilibria with its two neighbouring solids. In rev-vdW-DF2's tests of this slab with Cl, CO and an adatom, a finer k-mesh than the energies' moved an energy of adsorption by up to 0.007 eV (0.5%), a wider cell (where the site was the same) by 0.009 eV (0.7%), and more held layers by 0.07 eV (5.0%), where the percentages are of those energies' mean size. The film is taken to be this form of the crystal, though it may grow in another, or be amorphous.", "method": "Plane-wave PAW DFT in our DFT code. rev-vdW-DF2 made the structures and vibrations, from starts that learned potentials proposed, and r²SCAN+rVV10, optB88-vdW and RPBE are single points on those structures. optB88-vdW is close kin to rev-vdW-DF2, so their agreement shows little. RPBE has no dispersion, so it binds large fragments too weakly, to the slab and to each other. A star marks what is adsorbed. Energies are electronic, with no zero-point energy unless they say so. PET-MAD ran with D3 dispersion. The slab is Ni48Si24, with its lowest 32 atoms held, in a cell of 1.05 nm² by 25 Å, with a dipole correction. Its k-mesh is 2×2 shifted for structures and 3×3 for energies, which are extrapolated from a Gaussian smearing of 0.2 eV. Each energy had a search for lower electronic states. rev-vdW-DF2's also tested for a magnet, and the other methods have spin only where it found one. In a bond or a structure the slab's atoms are marked (s) and the layer's (l), and z is from the slab's highest atom under the layer alone. Atoms count as bonded within 1.22 times the sum of their covalent radii plus 0.1 Å, and hollows of different stacking aren't told apart. Wavenumbers are with the slab held still, so by the reduced mass the stretch of a bond to one of its atoms is too low, by up to about half where that atom is much the lighter. The layer is held still too, so the stretch of a heavy atom's bond to one of its light atoms can be several times too low. The layer serves as the surface. Its atoms stay near their places in the lowest arrangement found in which all touch the slab, and none of the slab's moves by over about 1.8 Å. Each energy is taken against that layer alone. Whatever the equation names is added to the whole layer. Whether such a layer would form, or last at a process's temperature, isn't tested here.", "the_layer_alone_in_rev-vdW-DF2": {"copies_by_their_bonds": {"Si to 1 Ni": 7, "Si to 2 Ni": 4, "Si to 3 Ni and 2 Si": 3, "Si to 2 Ni and 1 Si": 2, "Si to 3 Ni and 3 Si": 2, "Si to 3 Ni": 1, "Si to 3 Ni and 1 Si": 1}, "contacts_of_bonding_length_between_copies": {"Si–Si": 38}, "it_rebuilds_the_face": "It moves atoms of the slab by up to about 1.0 Å."}, "known_errors": ["Against 9 binding energies of H, O and small molecules on Ru, Rh and Ir, derived from measurements, the mean absolute error was 0.33 eV (29% of the mean size) in rev-vdW-DF2, 0.49 (43%) in r²SCAN+rVV10, 0.33 (29%) in optB88-vdW and 0.29 (25%) in RPBE. In rev-vdW-DF2, all of them were too strong. RPBE's error is mostly that of NH₃ and two alkanes, which it binds too weakly or not at all. In rev-vdW-DF2, 7 differences between them of over 0.2 eV (0.61 on average) were 25% off, and 100% had the right sign. So rev-vdW-DF2 missed our pass mark (0.2 eV and 25%, with differences under 50% off and 85% right in sign). Trends between faces are barely tested. No measured case had a halogen, a precursor or a large ligand, or was on Mo or a compound.", "No measured case had B, Si, P, a bare cluster or a C–C scission, and the error in an energy of formation grows with each atom.", "That check is of clean faces. Among spectators only two values were checked, water's binding among O on Ru and CO's barrier to burning among O on Rh (with 0.44 of a layer, against the measured 0.5), and the mean absolute error was 0.18 eV (20% of the mean size) in rev-vdW-DF2, 0.33 (37%) in r²SCAN+rVV10, 0.18 (21%) in optB88-vdW and 0.27 (30%) in RPBE. These are too few for a pass.", "A lower arrangement may exist. A fragment that is no step's reactant has seldom had such a start.", "Of 161 random states and tops on covered faces, a search twice as long from another seed found one lower by over 0.1 eV for 29 (18%), by 1.12 eV at most, and only a higher one for 25. It found one for 1 of the 2 that had none.", "In 14 random cases with no spin in the narrower cells, VASP's r²SCAN+rVV10 gave the saddles' heights over their two ends within 0.008 eV of this program's on average (1.0% of their mean size), and 0.04 eV at worst."], "search": "The learned potential PET-MAD relaxed 40 starts, and then 16 changes to the lowest. Another learned potential relaxed the lowest again, with more starts. DFT relaxed 5 of the proposed structures.", "reaction": "2 CH4(g) → C2* + 4 H2(g)", "its_energy_eV": {"covered": {"r²SCAN+rVV10": 4.36, "optB88-vdW": 3.65, "RPBE": 4.69, "signs": "agree"}, "clean": {"rev-vdW-DF2": 3.85, "r²SCAN+rVV10": 4.12, "optB88-vdW": 3.93, "RPBE": 4.37}}, "rise_from_the_clean_face_eV": {"rev-vdW-DF2": -0.02, "r²SCAN+rVV10": 0.25, "optB88-vdW": -0.28, "RPBE": 0.32, "range": "0.60 eV, 276% of their mean size (0.53 eV without RPBE)", "signs": "differ"}, "in_rev-vdW-DF2": {"bonded": "C to 2 Si; C to 3 Si", "bonded_on_the_clean_face": "C to 2 Ni and 1 Si (×2)", "bonds_to_the_slab_Å": {"C1–Si(l)": [1.83, 1.85], "C2–Si(l)": [1.89, 1.91, 2.0]}, "own_bonds_Å": {"C1–C2": 1.46}, "bader_charge_e": -3.32, "bader_charges_e": {"C1": -1.52, "C2": -1.79}, "work_function_eV": {"the_layer_alone": 4.57, "with_it": 4.82}, "wavenumbers_cm-1": "344 484 556 645 742 1038", "structure_Å": "C1 0.00 0.00 2.62; C2 0.98 -0.68 1.77; Si(l) 0.00 1.68 3.40; Si(l) -1.74 -0.54 2.49; Si(l) 1.89 0.48 0.59; Si(l) 2.84 -1.03 2.42; Si(l) 0.10 -1.85 0.55"}, "doubts": ["Some of these results are doubtful; see the notes after them."], "notes_on_the_results": {"doubts": ["C2* moves distant atoms of the slab or the layer by up to 0.44 Å, so its energy may include a change of the face itself.", "In rev-vdW-DF2 4 of 5 starts of C2* didn't stay as they were. The lowest of those moved an atom of the surface by 1.9 Å, 1.23 eV below the given state, which may be short-lived."]}, "run_times": ["a search for a fragment's layers with the learned potential PET-MAD (97 atoms): 3,870 s on 16 vCPUs (AMD EPYC).", "anneals by molecular dynamics, and relaxations with a learned potential, and not DFT (92 atoms): 130 s on one shared H100.", "relaxations with a learned potential, and not DFT, 2 runs (92 to 94 atoms): 2 to 11 s each on one shared H100.", "rev-vdW-DF2 relaxation of a slab in our DFT code, 10 runs (92 to 94 atoms): 79 to 585 s each on 16 vCPUs (AMD EPYC, Intel Xeon).", "rev-vdW-DF2 single point on a slab in our DFT code, with a search for lower electronic states, 4 runs (92 to 94 atoms): 36 to 568 s each on 16 vCPUs (AMD EPYC, Intel Xeon).", "a search for a fragment's poses with the learned potential PET-MAD (94 atoms): 465 s on 16 vCPUs (Intel Xeon).", "r²SCAN+rVV10 single point on a slab in our DFT code, with a search for lower electronic states, 2 runs (92 to 94 atoms): 172 to 317 s each on 16 vCPUs (Intel Xeon).", "optB88-vdW single point on a slab in our DFT code, with a search for lower electronic states, 2 runs (92 to 94 atoms): 65 to 96 s each on 16 vCPUs (AMD EPYC, Intel Xeon).", "RPBE single point on a slab in our DFT code, with a search for lower electronic states, 2 runs (92 to 94 atoms): 60 to 100 s each on 16 vCPUs (AMD EPYC, Intel Xeon).", "rev-vdW-DF2 force constants of an adsorbate by finite differences in our DFT code (94 atoms): 179 s on 16 vCPUs (AMD EPYC)."]}